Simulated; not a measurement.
{"formula": "V2RhPd3", "space_group": "Pmm2", "property": "relaxed structure and formation energy", "method": {"name": "r²SCAN", "program": "dft", "known_error": "On magnetic metals in our tests, it missed measured formation enthalpies by 0.08 eV per atom and volumes by 2% on average. Its competing phases and elements may have used any of our builds. Put on one zero, their energies agreed within 0.13 meV per atom in nine of ten, but about one magnetic run in fifty ended in another state."}, "notes": ["A learned potential took the relaxation's first steps, and DFT finished it. No distortion of lower symmetry was looked for, except any that an order of spins or orbitals brings, so the crystal may be unstable against one.", "The hull is built from a list of measured and predicted phases of these elements, in the same method. Most of those were relaxed by a learned potential and then loosely by DFT, which in a few left the potential's cell as it was.", "In our tests the cohesive energies of 22 transition metals missed by 0.4 eV per atom on average, and a compound carries its elements' errors in proportion.", "The states at the Fermi level are averaged over about 0.1 eV.", "A label such as V1 counts that element's sites, in the structure's order.", "The formation energy is relative to bcc V, fcc Rh and fcc Pd (ferromagnetic in r²SCAN, unlike the real metal; the moments lower that metal by about 10 meV per Pd atom).", "Our list of phases has no other structure of this formula, so none was compared.", "r²SCAN can give a metal moments that are too large, or that the real one lacks, and can choose the wrong order."], "values": {"formation_energy_eV_per_atom": -0.3, "energy_above_hull_meV_per_atom": 43, "cohesive_energy_eV_per_atom": 4.81, "band_gap_eV": 0.0, "states_at_fermi_level_per_eV_per_atom": 0.75, "unenhanced_sommerfeld_coefficient_mJ_per_K2_per_mol_of_atoms": 1.76, "density_g_per_cm3": 10.23, "volume_Å3_per_atom": 14.17, "magnetic_order": "antiferromagnetic", "kind_of_order_is_decided_in_this_method": true, "net_moment_μB_per_formula_unit": 0.0, "dimensions_of_bonding": 3, "is_polar": true, "nearest_neighbours_Å": {"V–Rh": 2.61, "Rh–Pd": 2.67, "V–Pd": 2.67}, "neighbours": {"V1": "9 Pd (4 at 2.67, 4 at 2.68 and 1 at 2.85 Å), 2 V at 2.74 Å and 1 Rh at 2.84 Å [cuboctahedron]", "V2": "4 Rh at 2.61 Å, 6 Pd (1 at 2.71, 4 at 2.72 and 1 at 2.93 Å) and 2 V at 2.74 Å [cuboctahedron]", "Rh": "5 V (4 at 2.61 and 1 at 2.84 Å), 5 Pd (1 at 2.67 and 4 at 2.75 Å) and 2 Rh at 2.74 Å [cuboctahedron]", "Pd1": "1 Rh at 2.67 Å, 5 V (4 at 2.72 and 1 at 2.85 Å) and 6 Pd at 2.74 Å [cuboctahedron]", "Pd2": "5 V (4 at 2.67 and 1 at 2.71 Å), 3 Pd (1 at 2.71 and 2 at 2.74 Å) and 4 Rh at 2.75 Å [cuboctahedron]", "Pd3": "5 V (4 at 2.68 and 1 at 2.93 Å) and 7 Pd (1 at 2.71 and 6 at 2.74 Å) [cuboctahedron]"}, "lowest_mixture_of_other_formulas": [{"formula": "VPd2", "space_group": "Immm", "share_of_atoms": 0.75, "formation_energy_eV_per_atom": -0.314, "structure_is_from": "the Materials Project"}, {"formula": "VRh3", "space_group": "P6_3/mmc", "share_of_atoms": 0.167, "formation_energy_eV_per_atom": -0.424, "structure_is_from": "the Materials Project"}, {"formula": "VRh", "space_group": "Cmmm", "share_of_atoms": 0.083, "formation_energy_eV_per_atom": -0.442, "structure_is_from": "the Materials Project"}], "energy_above_that_mixture_meV_per_atom": 43}, "structure": {"cell": {"a": 2.745, "b": 3.706, "c": 8.36}, "sites": [["V", "1a", 0, 0, 0], ["V", "1d", 0.5, 0.5, 0.486], ["Rh", "1a", 0, 0, 0.3397], ["Pd", "1a", 0, 0, 0.6595], ["Pd", "1d", 0.5, 0.5, 0.1614], ["Pd", "1d", 0.5, 0.5, 0.8368]], "relaxed_in": "r²SCAN", "before_relaxation": {"source": "a calculated one from the Open Quantum Materials Database", "space_group": "Pmm2", "cell": {"a": 2.737, "b": 3.724, "c": 8.37}, "sites": [["V", "1a", 0, 0, 0], ["V", "1d", 0.5, 0.5, 0.486], ["Rh", "1a", 0, 0, 0.3389], ["Pd", "1a", 0, 0, 0.6594], ["Pd", "1d", 0.5, 0.5, 0.16], ["Pd", "1d", 0.5, 0.5, 0.8389]]}}, "notes_on_the_results": {"notes": ["The VRh₃ in the mixture lies 9 meV per atom below a measured form, which is in space group Pm-3m (COD 1523066)."]}, "run_times": {"relaxation_and_ground_state": ["The learned potential PET-OMat, first guess at the structure, which DFT may not use (6 atoms): 10 s on 4 vCPUs (AMD EPYC).", "r²SCAN single point, 9 runs (6 atoms): from 12 s (96 k-points, spin-polarised) to 46 s (1,050 k-points, spin-polarised) on 4 vCPUs (AMD EPYC), summing to 3.5 min.", "r²SCAN single point, 9 runs (spin-polarised): from 17 s (12 atoms, 252 k-points, light settings) to 75 s (24 atoms, 144 k-points, light settings) on 16 vCPUs (AMD EPYC), summing to 5.4 min.", "r²SCAN relaxation, 4 runs (spin-polarised): from 17 s (6 atoms, 420 k-points, 5 steps) to 50 s (24 atoms, 120 k-points, 5 steps) on 16 vCPUs (AMD EPYC), summing to 2.2 min.", "r²SCAN single point, 3 runs (spin-polarised, light settings): from 40 s (12 atoms, 288 k-points) to 4.1 min (24 atoms, 144 k-points) on 16 vCPUs (AMD EPYC), summing to 5.6 min.", "r²SCAN single point with band energies (24 atoms, 288 k-points, bands at 150 k-points, spin-polarised): 2.6 min on 16 vCPUs (AMD EPYC).", "Together these used 4.5 vCPU-hours."]}}